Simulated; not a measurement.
{"step": "TaI2* → TaI* + I*", "face": "TaSi₂(10-12)", "about": "Part of a network of reactions for the thermal atomic layer deposition of TaSi2 on itself. The slab was cut from the crystal at rev-vdW-DF2's lattice (a = 4.800, c = 6.586 Å), and is 7.6 Å thick, with its lowest 52% of atoms held and Si outermost. In rev-vdW-DF2 it had the lowest surface energy of 24 endings of 6 low-index faces that aren't polar, each in its smallest cell, at chemical potentials midway between those of the film's equilibria with its two neighbouring solids. In rev-vdW-DF2's tests of this slab with Cl, CO and an adatom, a finer k-mesh than the energies' moved an energy of adsorption by up to 0.009 eV (0.6%), a wider cell (where the site was the same) by 0.01 eV (0.7%), and more held layers by 0.06 eV (3.8%), where the percentages are of those energies' mean size.", "method": "Plane-wave PAW DFT in our DFT code. rev-vdW-DF2 made the structures and vibrations, from starts that learned potentials proposed, and r²SCAN+rVV10, optB88-vdW and RPBE are single points on those structures. optB88-vdW is close kin to rev-vdW-DF2, so their agreement shows little, and RPBE has no dispersion, so it binds large fragments too weakly. A star marks what is adsorbed. Each fragment is alone in its cell on a clean face, where a film that grows is crowded and rough. Energies are electronic, with no zero-point energy unless they say so. The slab is Ta27Si60, with its lowest 45 atoms held, in a cell of 1.53 nm² by 25 Å, with a dipole correction. Its k-mesh is 2×2 shifted for structures and 3×3 shifted for energies, which are extrapolated from a Gaussian smearing of 0.2 eV. Each energy had a search for lower electronic states. rev-vdW-DF2's also tested for a magnet, and the other methods have spin only where it found one. Wavenumbers are with the slab held still, so by the reduced mass the stretch of a bond to one of its atoms is too low, by up to about half where that atom is much the lighter. Reactants and products are each at their lowest found, and apart, from runs that aren't among those timed here. Atoms count as bonded within 1.22 times the sum of their covalent radii plus 0.1 Å, and hollows of different stacking aren't told apart.", "search": "The learned potential PET-MAD began 18 scans and 40 guesses with the bonds half made, and refined the lowest, which it also tried at 24 other places. Another learned potential climbed from 32 copies of the lowest tops. DFT tried 3 of the lowest paths, and a lower one may exist. Moves between sites and conformers are taken to be faster than the step. One calculator jumped between all these structures, which is the likely cause of any warning on its trajectory's energy.", "known_errors": ["Against 15 barriers of small molecules on Ru, Rh, Ir and NiAl, derived from measurements (three are those of functionals that match molecular beams, one of them RPBE), the mean absolute error was 0.41 eV (46% of the mean size) in rev-vdW-DF2, 0.50 (55%) in r²SCAN+rVV10, 0.35 (39%) in optB88-vdW and 0.16 (18%) in RPBE. On average rev-vdW-DF2 put the 7 from the gas 0.56 eV (77%) too low, the 5 splittings on the surface 0.29 eV (31%) too low and the 3 recombinations 0.28 eV (22%) too high. In rev-vdW-DF2, 29 differences between them of over 0.2 eV (0.87 on average) were 58% off, and 86% had the right sign. So rev-vdW-DF2 missed our pass mark (0.2 eV and 25%, with differences under 50% off and 85% right in sign). RPBE met it. Trends between faces are barely tested. No measured case had a halogen, a precursor or a large ligand, or was on Mo or a silicide.", "In all 26 whole reactions that were checked against tabulated enthalpies (of metal halides, carbonyls and RuO₄), all four methods put the way from the gaseous precursor to the film too far uphill, by a mean 1.6 to 1.9 eV a molecule (47% to 57% of the mean size). Their spread doesn't show this error, and how it's shared among the steps is unknown.", "A random 162 steps were searched again on PET-MAD alone, about three times as hard and from another seed. In rev-vdW-DF2 its top was over 0.1 eV lower (about 14% of a typical barrier) in 24, and that much higher in 11. Only 10 of the lower ones were converged saddles that lead to the products, and those were at most 0.5 eV lower.", "As a test of the program alone, VASP made r²SCAN+rVV10 single points on the same structures for 1099 steps of smaller fragments without spin. Its barriers differed from our DFT code's by a mean 0.004 eV (0.6% of their mean size), and by at most 0.03."], "outcome": "The top is a saddle that was converged on DFT's forces, with a negative curvature along its mode. DFT relaxations from its two sides gave the structures before and after it. Those could stop at 0.05 eV/Å, so either may be a shelf and no true minimum.", "top_above_the_reactants_eV": {"rev-vdW-DF2": 0.27, "r²SCAN+rVV10": 0.2, "optB88-vdW": 0.23, "RPBE": -0.22, "range": "0.49 eV, 213% of their mean size (0.07 eV without RPBE)"}, "reaction_energy_eV": {"rev-vdW-DF2": -0.05, "r²SCAN+rVV10": -0.15, "optB88-vdW": -0.1, "RPBE": -0.42, "range": "0.37 eV, 206% of their mean size (0.10 eV without RPBE)", "signs": "agree"}, "rates": {"about": "By transition-state theory, at kT/h over the highest in free energy of the top and the two sides, with no tunnelling, diffusion or count of equivalent paths. Where two fragments meet, a constant is per site, and is to be multiplied by both coverages. The adsorbate's atoms vibrate harmonically on a rigid slab, with imaginary modes and those under 50 cm⁻¹ raised to that, which understates the entropy of what is loosely bound.", "°C": [200, 300, 400], "forward": {"rev-vdW-DF2_zero_point_change_to_the_top_eV": -0.01, "rev-vdW-DF2_prefactor_over_the_top_at_300_°C_per_s": "4.8e+12", "log10_rate_constant_per_s": {"rev-vdW-DF2": [9.9, 10.4, 10.7], "r²SCAN+rVV10": [10.6, 11.0, 11.2], "optB88-vdW": [10.3, 10.8, 11.0], "RPBE": [13.0, 13.1, 13.1], "range": [3.1, 2.7, 2.4], "range_without_RPBE": [0.7, 0.6, 0.5]}}, "backward": {"rev-vdW-DF2_zero_point_change_to_the_top_eV": -0.01, "rev-vdW-DF2_prefactor_over_the_top_at_300_°C_per_s": "4.0e+12", "log10_rate_constant_per_s": {"rev-vdW-DF2": [9.3, 9.9, 10.3], "r²SCAN+rVV10": [8.9, 9.6, 10.0], "optB88-vdW": [9.2, 9.8, 10.2], "RPBE": [8.4, 9.3, 9.9], "range": [0.9, 0.6, 0.4], "range_without_RPBE": [0.4, 0.3, 0.3]}}}, "in_rev-vdW-DF2": {"apart": {"TaI2*": "Ta to 3 Si and 3 Ta; I to 2 Ta; I to 1 Ta", "TaI*": "Ta to 5 Si and 2 Ta", "I*": "I to 1 Si and 2 Ta"}, "along_the_path": {"before": {"eV_against_the_top_on_the_structures_mesh": -0.15, "parting_Ta1–I3_Å": 2.9, "bonded": "Ta to 5 Si and 2 Ta; I to 1 Ta"}, "top": {"eV_against_the_top_on_the_structures_mesh": 0.0, "parting_Ta1–I3_Å": 3.42, "bonded": "Ta to 5 Si and 2 Ta; I to 1 Si and 1 Ta"}, "after": {"eV_against_the_top_on_the_structures_mesh": -0.22, "parting_Ta1–I3_Å": 4.13, "bonded": "Ta to 5 Si and 2 Ta; I to 1 Si and 1 Ta"}}, "at_the_top": {"bonds_to_the_slab_Å": {"Ta1–Si(s)": [2.56, 2.57, 2.69, 2.69, 2.7], "Ta1–Ta(s)": [3.1, 3.25], "I3–Ta(s)": [2.91], "I3–Si(s)": [3.08]}, "own_bonds_Å": {"Ta1–I2": 2.69, "Ta1–I3": 3.42}, "bader_charge_e": 0.17, "bader_charges_e": {"Ta1": 1.0, "I2": -0.45, "I3": -0.39}, "work_function_eV": {"clean": 4.94, "with_it": 5.04}, "d_band_centre_of_the_bonded_atoms_when_clean_eV": 0.62, "largest_move_of_a_slab_atom_Å": 0.36, "wavenumbers_cm-1": "57i 17 35 38 89 102 109 131 202", "structure_Å": "Ta1 0.00 0.00 0.90; I2 0.96 -0.37 3.38; I3 -3.04 -0.96 2.14; Si(s) -0.15 0.17 -1.66; Ta(s) 0.64 2.71 -0.78; Ta(s) -2.53 -0.76 -0.72; Si(s) 1.71 -1.38 -0.66; Si(s) 2.36 0.95 -0.01; Si(s) -0.60 -2.45 -0.04; Si(s) -1.73 1.69 0.05; Si(s) -4.88 -2.03 -0.09"}}, "notes": ["In RPBE the top lies below the reactants or the products, so the barrier is only the rise to the higher of those."], "doubts": ["Some of these results are doubtful; see the notes after them."], "notes_on_the_results": {"doubts": ["TaI2* moves an atom of the slab by 1.56 Å, so it doesn't simply lie on the face as that was cut.", "I* moves an atom of the slab by 1.39 Å, so it doesn't simply lie on the face as that was cut."]}, "run_times": ["a search for a fragment's poses with the learned potential PET-MAD (90 atoms): 744 s on 16 vCPUs (AMD EPYC).", "a search for a step's saddles with the learned potential PET-MAD (90 atoms): 946 s on 16 vCPUs (AMD EPYC).", "rev-vdW-DF2 search for a saddle and its ends in our DFT code, with the learned potential PET-MAD choosing the steps (90 atoms): 1,156 s on 16 vCPUs (AMD EPYC).", "rev-vdW-DF2 relaxation of a slab in our DFT code (87 atoms): 36 s on 16 vCPUs (AMD EPYC).", "rev-vdW-DF2 single point on a slab in our DFT code, with a search for lower electronic states, 3 runs (87 to 90 atoms): 24 to 501 s each on 16 vCPUs (AMD EPYC).", "r²SCAN+rVV10 single point on a slab in our DFT code, with a search for lower electronic states, 2 runs (87 to 90 atoms): 135 to 412 s each on 16 vCPUs (AMD EPYC).", "optB88-vdW single point on a slab in our DFT code, with a search for lower electronic states, 2 runs (87 to 90 atoms): 43 to 94 s each on 16 vCPUs (AMD EPYC).", "RPBE single point on a slab in our DFT code, with a search for lower electronic states, 2 runs (87 to 90 atoms): 48 to 82 s each on 16 vCPUs (AMD EPYC).", "searches for saddles and their ends with a learned potential, and not DFT (90 atoms): 9 s on one shared H100.", "rev-vdW-DF2 force constants of an adsorbate by finite differences in our DFT code (90 atoms): 487 s on 16 vCPUs (AMD EPYC)."]}